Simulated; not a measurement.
{"film": "amorphous In–Zn oxide (In:Zn = 2:1)", "defect": "two added H, from a split H₂", "method": "Plane-wave PAW DFT in VASP 6.6.1, with the potentials In_d, Ga_d_GW, Zn, O and H, at 450 eV, in a periodic amorphous cell of about 72 metal atoms, made self-consistent at the one k-point (¼, ¼, ¼). Each run begins with a rough one in PBEsol, which in a charged cell gives a BRMIX warning, as it starts from neutral atoms. Every run is a single point at a structure that r²SCAN relaxed in our DFT code, in a cell that a learned potential had quenched. A defect's structure is a minimum from a search about one site. It needn't be the lowest there, nor its charge the stable one. The cell has one defect for about 100 O, and a uniform background cancels any charge. Its O are matched to the perfect film's by the least movement, which also names any vacant site, and a distance from the defect is from the nearest of that site and its H. r²SCAN and LAK are meta-GGAs, and HSE06 is a screened hybrid. A shift is a core electron's binding energy, as XPS sees it, less its element's mean in the perfect cell. An initial-state shift has no hole, and is that of the depth of r²SCAN's 1s level, for the metals too. A shift with the hole comes from the cost in total energy of taking an electron from one atom's O 1s, In 3d, Ga 2p or Zn 2p shell and out of the cell, while the valence electrons relax, without spin, and the atoms and the other core electrons are held. That cost less the 1s level's depth is set against its mean over eight O, or two atoms of that metal, drawn at random from the perfect cell, and the difference is added to the initial-state shift. A defect's cell is aligned with the perfect one on the levels of the half of the atoms that lie furthest from the defect. The atoms described are any hydroxyl's O, the nearest metal to any H on metal and, where electrons are trapped, the nearby metal or pair of metals whose spheres gain most s electrons in r²SCAN. Beside an H, those must also match the metals that hold the electrons in our DFT code. If that leaves no O or no metal, the most changed one is added, which is that within 4 Å whose 1s level the defect moves most, up or down. In, Ga and Zn count as bonded to O within 2.65, 2.35 and 2.5 Å, and to H within 2.45, 2.2 and 2.25, and H to O within 1.3. Sites with no such form, which can be most of them, give no value. Two sites that lead to one form count once, and a quantity is over those that have it in all its methods.", "film's_making": "The film is modelled by 8 cubic, periodic and stoichiometric cells of 168 atoms, with no surface and no hydrogen of their own. A learned potential cooled each from a melt, at 30 K/ps from 1,900 to 700 K, at no pressure. Most compositions were cooled more slowly, but those like this one then tend to crystallise. r²SCAN relaxed the cells to zero pressure, though a cube keeps a shear stress of about 1 GPa, and aged them: it put a vacancy (neutral, and +2) or a proton at each O, or a hydride beside each metal atom, relaxed, undid that and relaxed again, and kept any form that was over 0.04 eV lower with no O–O or metal–metal bond. A wider search can still find lower ones. A sputtered or ALD film isn't made so, and its structure may differ.", "known_errors": "An initial-state shift can have the wrong sign beside a defect: in our first 450 or so defects, r²SCAN's hole added 0.4 to 1.0 eV at a hydroxyl, and took 0.3 to 1.0 eV from a metal with trapped electrons, 0.2 ± 0.1 from a hydride's metal and 0.1 ± 0.2 from an O beside a vacancy. Beside a charged defect that was alone, with no free carriers, the shifts would be roughly 0.2 eV higher for each positive charge and lower for each negative one, which can be 100% of them, and that isn't added. The few drawn atoms leave the zero of the shifts with a hole unsure by about 0.04 eV, or 8% of a shift of 0.5 eV. In five defects' cells, a cutoff of 600 eV or four k-points moved r²SCAN's shifts by at most 0.01 eV, or 2% of their mean size. Between gases, such shifts were within about 5% of those of PySCF with all electrons, though each metal had only two or three gases. No larger cell was tried, and no second code has repeated a film.", "lab_check": "Against hydroxyls' measured O 1s shifts in eight crystalline hydroxides and oxyhydroxides, r²SCAN's were 14% (0.16 eV) off on average, mostly too small, which passes our bar of 25%. LAK's and HSE06's were 12% off. In amorphous InGaZnO₄, ZnGa₂O₄ and ZnAl₂O₄, seven separations of O 1s from a metal's line, less the same in that metal's own oxide, were 92% (0.23 eV) off in r²SCAN, which misses that bar, though the sources themselves scatter by 0.1 to 0.3 eV. The shifts of metal–metal bonds in GaSe and InSe had the right sign and were 33% too small, but are too few for a test. No shift at a vacancy or a hydride was checked.", "summary_of": "XPS shifts", "density_g/cm³": 6.48, "cells": 4, "the O 1s shift of a hydroxyl's O at charge 0, with the hole, in eV": {"values": 4, "mean": {"r²SCAN": 1.62, "LAK": 1.76, "HSE06": 1.65}, "standard_deviation": {"r²SCAN": 0.34, "LAK": 0.32, "HSE06": 0.35}, "least": {"r²SCAN": 1.17, "LAK": 1.32, "HSE06": 1.19}, "most": {"r²SCAN": 1.99, "LAK": 2.09, "HSE06": 2.04}}, "the Zn 2p shift of the nearest metal to an H on metal at charge 0, with the hole, in eV": {"values": 4, "mean": {"r²SCAN": 0.18, "LAK": 0.18, "HSE06": 0.17}, "standard_deviation": {"r²SCAN": 0.18, "LAK": 0.17, "HSE06": 0.18}, "least": {"r²SCAN": 0.06, "LAK": 0.05, "HSE06": 0.02}, "most": {"r²SCAN": 0.45, "LAK": 0.43, "HSE06": 0.44}}, "the change from the perfect film in the mean initial-state shift of the O other than a hydroxyl's within 4 Å of the defect at charge 0, in eV": {"values": 4, "mean": {"r²SCAN": 0.0}, "standard_deviation": {"r²SCAN": 0.04}, "least": {"r²SCAN": -0.03}, "most": {"r²SCAN": 0.05}}, "the change from the perfect film in the number of the cell's O other than a hydroxyl's with an initial-state shift of over +0.8 eV at charge 0": {"values": 4, "mean": {"r²SCAN": 0.5}, "standard_deviation": {"r²SCAN": 0.58}, "least": {"r²SCAN": 0.0}, "most": {"r²SCAN": 1.0}}}